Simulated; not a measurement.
{"formula": "In2VF4", "space_group": "Pbam", "property": "lattice thermal conductivity", "of": {"temperature_K": 600}, "method": {"name": "the phonons' Boltzmann equation by relaxation times, with three-phonon and isotope scattering but none by electrons or spins, and wave-like tunnelling between branches, on forces from r²SCAN+U", "program": "The DFT code and phono3py 4.13, with our own scripts for the force constants", "known_error": "In our tests near 300 K, some in PBEsol, crystals that were too anharmonic for this method or had imaginary modes came out at 0.3 to 4 times the measured value."}, "notes": ["The crystal is taken as perfectly ordered, and any mixing of its elements on one kind of site, as in a solid solution, would usually lower the conductivity, and greatly if their masses differ widely.", "An element's sites are numbered in the order in which the structure lists them.", "The supercells' electrons are smeared by 0.2 eV, which weakens any anomaly that comes from the Fermi surface.", "Wavevectors q are in the reciprocal axes of the conventional cell.", "The remaining notes are on the crystal's structure and ground state.", "r²SCAN+U can choose the wrong magnetic order, or give one to a crystal that really has none."], "caution": "Some of these results are doubtful; see the notes after them.", "structure": {"cell": {"a": 8.475, "b": 9.231, "c": 3.233}, "sites": [["In", "4g", 0.1415, 0.3449, 0], ["V", "2b", 0, 0, 0.5], ["F", "4g", 0.1333, 0.0802, 0], ["F", "4h", 0.1479, 0.8218, 0.5]], "relaxed_in": "r²SCAN+U (U = 1 eV on V)", "starting_structure": "a calculated one from the Alexandria database"}, "values": {"conductivity_W_per_m_K": null}, "ground_state": {"method": "r²SCAN+U", "program": "dft", "energy_above_hull_meV_per_atom": 83, "magnetic_order": "antiferromagnetic"}, "notes_on_the_results": {"notes": ["Those differ slightly, which adds to the error of any difference between the runs, and can by itself fail a check.", "The conductivity isn't settled, since the fitted force constants give imaginary phonons, among them one of 14i cm⁻¹ at q = (1/3, 0, 0) (in the Brillouin zone of Pbam), moving the atoms mostly along c, with 66% of its kinetic energy on In, 21% on F (12% on F2) and 13% on V, so the crystal may be unstable at 0 K in this method, though the error from the fit or the k-points can be as large in a soft mode.", "With the imaginary modes simply left out, phono3py gives 0.60 W/(m K) at 600 K, as a mean over directions, with principal values from 0.42 to 0.96. That is by relaxation times and tunnelling, and without four-phonon scattering. It may be far off, and counts as no value. In our test in DFT, five real crystals with modes of up to 110i cm⁻¹ came out at 0.3 to 1.9 times their measured conductivities.", "The forces are those of the antiferromagnetic state that was calculated, at 0 K. Heat that the spins carry is left out, and so is their scattering of phonons. That scattering would lower the lattice's part, above all where the spins are disordered. In r²SCAN+U the crystal has no gap, or one of under 0.1 eV. Heat that electrons carry, which is most of a good metal's, is left out, and so is their scattering of phonons. In our test, InAs, InSb and black phosphorus, whose calculated gaps are under 0.1 eV, came within 13% of their measured conductivities. Cu, TiC and θ-TaN came within 15% of the lattice's part in published calculations that have that scattering, but W was 4 times as high. Al was about 2 to 3.5 times as high as published even without it. TiN, HfN, TaC and NbC, which were checked for their high values, were 4 to 9 times as high as published lattice parts.", "Its harmonic spectrum, by frozen waves, leaves it unsettled whether any mode is imaginary. The lowest came out at 10i cm⁻¹ at q = (1/4, 1/4, 0).", "The remaining notes are on the crystal's structure and ground state.", "The crystal comes out as a metal with its U, which suits insulators: a U favours moments, and an order of charges or orbitals that would open a gap can be missed."]}, "run_times": {"this_property": ["Drawing of randomly displaced supercells: 2 s on 4 vCPUs (Intel Xeon).", "r²SCAN+U single point, 53 runs (spin-polarised): from 2.0 min (84 atoms, 16 k-points) to 16 min (140 atoms, 32 k-points) on 16 vCPUs (AMD EPYC), summing to 4.4 h.", "r²SCAN+U single point (140 atoms, 12 k-points, spin-polarised): 24 min on 32 vCPUs (AMD EPYC).", "phono3py, harmonic phonons, after a fit of force constants to given forces (14 atoms, 595 q-points): 2.1 min on 16 vCPUs (AMD EPYC).", "phono3py, phonon Boltzmann transport by relaxation times with three-phonon scattering, after a fit of force constants to given forces (14 atoms, 595 q-points): 6.2 min on 16 vCPUs (AMD EPYC).", "Together these used 85 vCPU-hours."]}}